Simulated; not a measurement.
{"formula": "C11H20N2O3", "space_group": "P1", "property": "band gap under pressure", "method": {"name": "r²SCAN+rVV10, from cells of slightly less and more volume with the shape and atoms relaxed, at 0 K", "program": "dft", "known_error": "In our tests of r²SCAN on nine mostly stiff crystals without moments, the gap's dE/d ln V was on average 1.0 eV from the measured one and its dE/dP 7 meV per GPa, though a soft crystal's error per GPa can be many times that."}, "notes": ["Its molecules, chains or layers are only weakly bound to one another, so the modulus, and any slope per GPa, is rough.", "The remaining notes are on the crystal's structure and ground state.", "In a crystal of molecules, the gap in r²SCAN+rVV10 was typically 35 to 45% narrower than by G₀W₀ in our tests."], "caution": "Some of these results are doubtful; see the notes after them.", "values": {"gap_slope_with_pressure_meV_per_GPa": 66.2, "gap_slope_with_log_volume_eV": -0.88, "least_direct_gap_slope_with_log_volume_eV": 0.01, "hydrostatic_bulk_modulus_GPa": 13.3}, "structure": {"cell": {"a": 5.873, "b": 6.863, "c": 7.67, "alpha": 89.38, "beta": 98.74, "gamma": 107.97}, "sites": [["C", "1a", 0, 0, 0], ["C", "1a", 0.015, 0.848, 0.8643], ["C", "1a", 0.0537, 0.6678, 0.4796], ["C", "1a", 0.1666, 0.3528, 0.1381], ["C", "1a", 0.2257, 0.1875, 0.0395], ["C", "1a", 0.4376, 0.132, 0.1448], ["C", "1a", 0.5506, 0.4189, 0.6029], ["C", "1a", 0.6395, 0.2324, 0.6459], ["C", "1a", 0.7238, 0.8307, 0.4069], ["C", "1a", 0.7984, 0.6557, 0.8395], ["C", "1a", 0.8771, 0.7547, 0.5523], ["H", "1a", 0.0153, 0.3943, 0.064], ["H", "1a", 0.1165, 0.2991, 0.2663], ["H", "1a", 0.1783, 0.6311, 0.5855], ["H", "1a", 0.1565, 0.7785, 0.3948], ["H", "1a", 0.1782, 0.8013, 0.8992], ["H", "1a", 0.1946, 0.9959, 0.6597], ["H", "1a", 0.2793, 0.2503, 0.9147], ["H", "1a", 0.3235, 0.4909, 0.1615], ["H", "1a", 0.3958, 0.0808, 0.2754], ["H", "1a", 0.3865, 0.4002, 0.6605], ["H", "1a", 0.4798, 0.0094, 0.0796], ["H", "1a", 0.5017, 0.4198, 0.4597], ["H", "1a", 0.6009, 0.2647, 0.1621], ["H", "1a", 0.5781, 0.8664, 0.4585], ["H", "1a", 0.6519, 0.7176, 0.2974], ["H", "1a", 0.8365, 0.9704, 0.3555], ["H", "1a", 0.8404, 0.0481, 0.9545], ["H", "1a", 0.9312, 0.0488, 0.6744], ["H", "1a", 0.9669, 0.9156, 0.1201], ["H", "1a", 0.9533, 0.5279, 0.4012], ["O", "1a", 0.4797, 0.0626, 0.6543], ["O", "1a", 0.7045, 0.5562, 0.9573], ["O", "1a", 0.8628, 0.2598, 0.6634], ["N", "1a", 0.0139, 0.9296, 0.6835], ["N", "1a", 0.7287, 0.6119, 0.6647]], "relaxed_in": "r²SCAN+rVV10", "starting_structure": "a measured one from the Crystallography Open Database"}, "ground_state": {"method": "r²SCAN+rVV10", "program": "dft", "energy_above_hull_meV_per_atom": 101, "band_gap_eV": 5.2, "magnetic_order": "none"}, "notes_on_the_results": {"notes": ["With 2% less and more volume (steps of 0.02 in ln V), and the shape and atoms relaxed, the pressure changes by +0.29 and −0.24 GPa, which is a bulk modulus of 13.3 GPa. Each 1% of volume changes a by 0.38%, b by 0.08% and c by 0.54%, and the angles too.", "The r²SCAN+rVV10 gap changes by +15 meV when squeezed and by −20 meV when stretched, so dE/d ln V is −0.88 eV and dE/dP is 66.2 meV per GPa.", "The least direct gap changes by −1 meV when squeezed and by −1 meV when stretched, so its dE/d ln V is 0.01 eV and its dE/dP is −0.4 meV per GPa. The two sides differ, so that slope is rough.", "A slope of under 1 eV in the volume is within the method's error, so even its sign is unsure.", "The remaining notes are on the crystal's structure and ground state.", "Its volume ends 7% smaller than in the measured structure from which it began. The calculation leaves out thermal and zero-point expansion."]}, "run_times": {"this_property": ["r²SCAN+rVV10 relaxation in a fixed cell, 11 runs (36 atoms, 160 k-points): from 40 s (4 steps) to 2.3 min (8 steps) on 16 vCPUs (Intel Xeon), summing to 16 min.", "r²SCAN+rVV10 single point with band energies, 3 runs (36 atoms, 36 k-points): from 16 s to 26 s (both of those: bands at 96 k-points) on 16 vCPUs (Intel Xeon), summing to 61 s.", "Together these used 4.4 vCPU-hours."]}}